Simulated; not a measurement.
{"film": "amorphous Ga–Zn oxide (Ga:Zn = 5:1)", "defect": "one added H", "method": "Plane-wave PAW DFT in VASP 6.6.1, with the potentials In_d, Ga_d_GW, Zn, O and H, at 450 eV, in a periodic amorphous cell of about 72 metal atoms, made self-consistent at the one k-point (¼, ¼, ¼). Each run begins with a rough one in PBEsol, which in a charged cell gives a BRMIX warning, as it starts from neutral atoms. Every run is a single point at a structure that r²SCAN relaxed in our DFT code, in a cell that a learned potential had quenched. A defect's structure is a minimum from a search about one site. It needn't be the lowest there, nor its charge the stable one. The cell has one defect for about 100 O, and a uniform background cancels any charge. Its O are matched to the perfect film's by the least movement, which also names any vacant site, and a distance from the defect is from the nearest of that site and its H. The O K edge is the absorption of X-rays by one O's 1s electron, in the dipole approximation, as the mean of three polarisations. The cell is made self-consistent, without spin, with a whole 1s electron or half of one taken from that O and from the cell, in the meta-GGA r²SCAN or LAK. With that density held, the empty levels are found at four special k-points. A line's energy is its level, plus the cost in total energy of the whole hole in the same functional, plus one constant for each method, which puts crystalline ZnO's highest peak at 537.6 eV, the median of seven published spectra, which span 1.1 eV. Lines are Gaussians, 1 eV wide at half height, and there are no vibrations or excitations of a second electron. Everything is for 528 to 548 eV. The edge is where the cross-section first reaches 0.25 Mb, the mean energy is weighted by it, and a peak is a maximum that stands out by 3% of the highest. An initial-state shift is the depth of r²SCAN's 1s level with no hole, less the mean in the perfect cell. For that, the levels of the half of the atoms that lie furthest from the defect are aligned with the perfect cell's. The O is the hydroxyl's, or at a vacancy the one within 4 Å whose level the vacancy changes most, up or down. It's compared with the O at the same site of the perfect film. A film's spectrum would be the mean over all its O. The initial-state shifts aren't corrected for the charged defect's periodic images or background. In, Ga and Zn count as bonded to O within 2.65, 2.35 and 2.5 Å, and to H within 2.45, 2.2 and 2.25, and H to O within 1.3.", "film's_making": "The film is modelled by 8 cubic, periodic and stoichiometric cells of 174 atoms, with no surface and no hydrogen of their own. A learned potential cooled each from a melt, at 10 K/ps from 1,900 to 700 K, at no pressure. r²SCAN relaxed the cells to zero pressure, though a cube keeps a shear stress of about 1 GPa, and aged them: it put a vacancy (neutral, and +2) or a proton at each O, or a hydride beside each metal atom, relaxed, undid that and relaxed again, and kept any form that was over 0.04 eV lower with no O–O or metal–metal bond. A wider search can still find lower ones. A sputtered or ALD film isn't made so, and its structure may differ.", "known_errors": "At three sites in r²SCAN with a whole hole, a 3×3×3 mesh in place of the four k-points changed the cross-section by 1% on average, and moved the edge and peaks by at most 0.1 eV, though a faint peak can come or go. No larger cell was tried, and no second code has repeated a spectrum.", "lab_check": "Six measured peaks of crystalline β-Ga₂O₃, In₂O₃ and Mg(OH)₂ were compared with our nearest ones. On the scale that we had fixed beforehand, from the highest peaks of ZnO and MgO, r²SCAN's with a whole hole were 1.0 eV off on average, or 30% of the peaks' spacing, which misses our bar of 15%. That matched different peaks of MgO, so after seeing the spectra we set the scale here on ZnO alone. On it the miss is 0.5 eV (15%) with a whole hole in either functional, which is no fresh test. Half a hole does as well on the oxides, but gives no separate first peak in the hydroxide. The heights weren't checked, and we found no measured spectrum of a film like these or of a defect.", "series": "O K edges: added H atoms in amorphous Ga–Zn oxide (Ga:Zn = 5:1)", "cell": {"name": "cell 3, site 145", "atoms_with_no_defect": "Ga60 Zn12 O102", "side_Å": 12.83, "film's_density_g/cm³": 5.2}, "charge": "+1", "hydrogen_is": "a hydroxyl", "atoms_within_4_Å_of_the_defect_or_described_below,_by_their_numbers_in_this_cell,_xyz_in_Å": "H 174: 0.00 0.00 0.00; O 94: 0.46 -0.78 -0.35; O 164: -1.93 0.58 0.52; Ga 59: 1.93 -1.27 0.63; Zn 62: -2.25 -0.56 -1.10; O 122: 0.44 0.88 -2.40; Ga 35: 0.45 -1.00 -2.39; O 145: 2.00 -0.08 1.99; O 135: -0.15 2.90 0.35; Zn 71: 0.36 2.62 -1.52; O 167: -1.22 -1.80 -2.23; Ga 48: -1.87 2.37 0.83; Zn 63: -2.39 -0.41 2.14; O 95: 2.77 2.10 0.42; O 165: -0.63 -0.33 3.48; Ga 3: 1.00 0.48 3.44; O 153: 1.80 -3.09 0.49; O 152: 1.98 -2.12 -2.33; Ga 36: 1.56 3.14 1.43; O 121: 0.82 2.26 2.99; O 87: -3.34 -1.88 -0.19; O 114: 3.73 -0.88 0.27; O 89: -3.13 0.74 -2.36; Ga 10: 3.67 0.72 1.42", "about_this_form": ["The film doesn't go back once this defect is undone, so its changes include a lasting rearrangement."], "O": "atom 94", "is": "a hydroxyl's O", "neighbours_(and_how_many_O_each_metal_has)": "Ga at 1.83 Å (4 O), Ga at 2.06 Å (5 O); H at 0.973 Å", "from_the_defect_Å": 0.97, "in_the_perfect_film": "Ga at 1.80 Å (4 O), Ga at 1.86 Å (4 O), Zn at 1.99 Å (4 O)", "moved_from_there_Å": 1.0, "initial-state_shift_in_r²SCAN_eV": 0.7, "of_which_the_change_from_the_perfect_film_eV": 0.66, "absorption_in_the_perfect_film": {"cross-section_in_Mb_at_every_0.5_eV_from_528_eV": {"r²SCAN, whole hole": "0.00 0.00 0.00 0.00 0.00 0.00 0.00 0.03 0.09 0.25 0.53 0.78 0.93 0.96 0.92 0.96 0.92 0.86 0.88 0.82 0.75 0.73 0.68 0.62 0.56 0.53 0.49 0.46 0.46 0.47 0.43 0.38 0.40 0.39 0.35 0.31 0.30 0.30 0.31 0.35 0.40", "r²SCAN, half a hole": "0.00 0.00 0.00 0.00 0.00 0.00 0.01 0.04 0.11 0.23 0.38 0.59 0.78 0.84 0.86 0.93 0.97 1.04 1.03 0.97 0.96 0.94 0.90 0.84 0.77 0.71 0.63 0.58 0.61 0.59 0.52 0.50 0.51 0.48 0.43 0.39 0.35 0.33 0.35 0.41 0.45", "LAK, whole hole": "0.00 0.00 0.00 0.00 0.00 0.00 0.01 0.04 0.11 0.30 0.60 0.81 0.91 0.92 0.90 0.94 0.88 0.84 0.86 0.79 0.72 0.69 0.62 0.57 0.54 0.51 0.47 0.44 0.44 0.43 0.39 0.36 0.38 0.38 0.34 0.31 0.30 0.31 0.32 0.36 0.41"}, "peaks_in_eV_(and_Mb)": {"r²SCAN, whole hole": "534.3 (0.97), 535.6 (0.97)", "r²SCAN, half a hole": "536.7 (1.05)", "LAK, whole hole": "534.2 (0.93), 535.5 (0.94), 544.3 (0.39)"}, "edge_eV": {"r²SCAN, whole hole": 532.51, "r²SCAN, half a hole": 532.56, "LAK, whole hole": 532.39}, "mean_energy_eV": {"r²SCAN, whole hole": 538.75, "r²SCAN, half a hole": 539.19, "LAK, whole hole": 538.68}}, "absorption_with_the_defect": {"cross-section_in_Mb_at_every_0.5_eV_from_528_eV": {"r²SCAN, whole hole": "0.00 0.00 0.00 0.00 0.00 0.00 0.00 0.00 0.00 0.01 0.04 0.12 0.27 0.54 0.85 1.00 1.18 1.61 1.55 1.09 0.75 0.57 0.56 0.65 0.70 0.66 0.62 0.68 0.77 0.73 0.59 0.50 0.48 0.48 0.48 0.45 0.42 0.40 0.43 0.47 0.47", "r²SCAN, half a hole": "0.00 0.00 0.00 0.00 0.00 0.00 0.00 0.00 0.00 0.01 0.03 0.09 0.19 0.33 0.49 0.59 0.71 0.92 1.16 1.39 1.25 0.87 0.75 0.78 0.79 0.77 0.77 0.90 1.02 0.94 0.80 0.71 0.67 0.66 0.63 0.56 0.51 0.51 0.54 0.53 0.52", "LAK, whole hole": "0.00 0.00 0.00 0.00 0.00 0.00 0.00 0.00 0.00 0.01 0.05 0.14 0.28 0.56 0.90 1.07 1.27 1.60 1.39 0.95 0.71 0.57 0.55 0.64 0.66 0.62 0.58 0.63 0.74 0.72 0.58 0.50 0.47 0.46 0.47 0.46 0.42 0.40 0.42 0.46 0.47"}, "peaks_in_eV_(and_Mb)": {"r²SCAN, whole hole": "536.7 (1.68), 540.0 (0.70), 542.1 (0.78)", "r²SCAN, half a hole": "537.6 (1.41), 542.0 (1.02)", "LAK, whole hole": "536.6 (1.61), 539.8 (0.66), 542.2 (0.75)"}, "edge_eV": {"r²SCAN, whole hole": 533.95, "r²SCAN, half a hole": 534.23, "LAK, whole hole": 533.92}, "mean_energy_eV": {"r²SCAN, whole hole": 539.8, "r²SCAN, half a hole": 540.62, "LAK, whole hole": 539.76}}, "change_from_the_perfect_film_eV": {"edge": {"r²SCAN, whole hole": 1.44, "r²SCAN, half a hole": 1.67, "LAK, whole hole": 1.52}, "mean energy": {"r²SCAN, whole hole": 1.05, "r²SCAN, half a hole": 1.44, "LAK, whole hole": 1.08}}, "run_times": ["r²SCAN ground state, with core levels and field gradients, in VASP, 2 runs (174 to 175 atoms): 633 to 769 s each on 16 vCPUs (AMD EPYC, Intel Xeon).", "r²SCAN single point with a core hole, and its absorption at that density, in VASP, 2 runs (174 to 175 atoms): 1,423 to 1,881 s each on 16 vCPUs (Intel Xeon).", "r²SCAN single point with half a core hole, and its absorption at that density, in VASP, 2 runs (174 to 175 atoms): 1,474 to 1,565 s each on 16 vCPUs (AMD EPYC, Intel Xeon).", "LAK single point with a core hole, and its absorption at that density, in VASP, 2 runs (174 to 175 atoms): 1,872 to 2,773 s each on 16 vCPUs (AMD EPYC).", "LAK ground state, with core levels and field gradients, in VASP, 2 runs (174 to 175 atoms): 563 to 812 s each on 16 vCPUs (AMD EPYC)."]}